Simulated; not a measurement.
{"formula": "Tl3NbS4", "space_group": "I-43m", "property": "piezoelectric response", "method": {"name": "r²SCAN+rVV10, from the Berry phases and stresses of strained cells, the Born charges and the vibrations at Γ, at 0 K, with the response to a field in r²SCAN", "program": "dft", "known_error": "In our tests of r²SCAN on three crystals like wurtzite, d₃₃ was 2 to 20% from the measured one, and a soft crystal's coefficients, or those whose electrons' and atoms' parts largely cancel, can be much further off."}, "notes": ["The coefficients are the independent ones of one domain, in Voigt's notation, with x along a and y in the plane of a and b. e is for a held strain, and d for a free crystal. Both change sign in the inverted crystal.", "The values leave out spin–orbit coupling.", "The remaining notes are on the crystal's structure and ground state.", "The gap in r²SCAN+rVV10 is typically 20 to 30% too narrow, by our tests.", "With spin–orbit coupling a gap in r²SCAN+rVV10 is usually too narrow, so it needn't be nearer the real one than the gap without."], "caution": "Some of these results are doubtful; see the notes after them.", "structure": {"cell": {"a": 7.638}, "sites": [["Tl", "6b", 0, 0.5, 0.5], ["Nb", "2a", 0, 0, 0], ["S", "8c", 0.1726, 0.1726, 0.1726]], "relaxed_in": "r²SCAN+rVV10", "starting_structure": "a calculated one from the Materials Project"}, "values": {"largest_longitudinal_e_C_per_m2": 0.58, "largest_longitudinal_d_pC_per_N": null, "largest_shear_d_pC_per_N": null, "size_of_hydrostatic_d_pC_per_N": 0.0, "largest_longitudinal_g_mV_m_per_N": null, "largest_thickness_coupling_k2_percent": 6.5, "largest_shear_thickness_coupling_k2_percent": null, "largest_clamped_film_e31f_C_per_m2": null, "largest_harvesting_figure_GPa": null, "e_C_per_m2": {"e14": -0.5}, "d_pC_per_N": null, "elastic_constants_GPa": {"C11": 58.1, "C12": 12.7, "C44": 2.1}}, "ground_state": {"method": "r²SCAN+rVV10", "program": "dft", "energy_above_hull_meV_per_atom": 0, "magnetic_order": "none"}, "notes_on_the_results": {"notes": ["Strain coefficient, for a free crystal, as calculated but too unsure to count: d₁₄ = −235 pC/N.", "The longitudinal e is largest in size along [111], at −0.58 C/m². Of that, −0.22 comes from the electrons with the atoms held, and −0.36 from the atoms' shifts, to which the vibration at 77 cm⁻¹ (36% Tl, 35% S and 30% Nb, by kinetic energy) gives −0.47.", "A plate's most nearly longitudinal thickness vibration has a coupling k² of up to 6.5%, with the plate's normal along [111]. Along it, the static permittivity with the cell held is 17.7, and the stiffness against stretching is 31 GPa. A shear thickness vibration's k² is too unsure to count as a result, since a small error in the forces would change it by more than a quarter.", "A clamped film's transverse coefficient e₃₁,f is too unsure to count as a result, since a small error in the forces would change it by more than a quarter.", "The strain coefficients d are too unsure to count one by one, since together they would change by more than a quarter with C₁₁, C₂₂, … C₆₆ each 1 GPa stiffer and the vibrations stiffer by their likely error. Most of that change comes from the elastic constants. So stiffened, the largest longitudinal d would be 72.4 pC/N, a plate's largest voltage coefficient g would be 341 mV m/N and the largest shear coefficient would be 125 pC/N. The crystal isn't polar, so an equal pressure on all sides gives no polarisation.", "Those oversensitive figures came out as follows: the shear k² 42.9%, e₃₁,f 1.32 C/m², e₃₁,f²/ε 8.5 GPa, the largest longitudinal d 135.9 pC/N, a plate's largest g 495.1 mV m/N and the largest shear coefficient 235.3 pC/N."]}, "run_times": {"this_property": ["r²SCAN+rVV10 finite-difference Γ-point phonons with their ground state (8 atoms, 4×4×4 k-mesh): 14 s on 16 vCPUs (AMD EPYC).", "r²SCAN DFPT permittivity and Born charges with their ground state (8 atoms, 4×4×4 k-mesh, further k-points of its own for the field's response): 48 s on 4 vCPUs (Intel Xeon Platinum 8375C).", "r²SCAN+rVV10 single point with Berry-phase polarisation, 3 runs (8 atoms, 4×4×4 k-mesh): 10 to 13 s each on 4 vCPUs (Intel Xeon), summing to 36 s.", "Together these used 9.3 vCPU-minutes."]}}